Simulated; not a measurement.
{"formula": "YSn3", "space_group": "Amm2", "property": "Mössbauer parameters", "of": {"nucleus": "119Sn"}, "method": {"name": "r²SCAN", "program": "dft", "known_error": "In our tests its isomer shifts missed 27 measured ones by 0.12 mm/s on average, and its splittings were typically a quarter off, and too large for tin(II)."}, "notes": ["The parameters are for atoms at rest. Velocities are for the γ ray of 23.87 keV. The splitting has the sign of eQVzz, for the excited level's tabulated quadrupole moment Q of −132 mb (Stone, IAEA, INDC(NDS)-0833, 2021). A site's number counts its element's sites in the structure's order.", "The isomer shift is against CaSnO₃ or SnO₂, from the density at the nucleus by a straight line that is fitted to the measured shifts of 27 sites. How well it ranks similar crystals hasn't been tested.", "Spin–orbit coupling is left out, which can move the gradients at and beside Sn. In our tests it moved some heavy elements' by next to nothing, and Bi's in Bi₂Se₃ by over half.", "The remaining notes are on the crystal's structure and ground state.", "A real form can lie above another if it is made at high pressure or temperature. DFT can also misrank two forms, as r²SCAN puts rutile above anatase, and hcp Co above bcc.", "r²SCAN puts grey tin, the reference for Sn, about 0.1 eV per atom too far below white tin, the metal (against the real difference in Mehl et al., arXiv:2010.07168). So a metal's formation energy can be about 0.1 eV too high for each Sn atom, as our fit to measured intermetallics also finds, with a wide scatter. That changes its energy above the hull only where elemental Sn is a competing phase."], "caution": "The crystal's structure or ground state is in some doubt; see the notes after the results.", "structure": {"cell": {"a": 4.415, "b": 4.407, "c": 22.212}, "sites": [["Y", "2a", 0, 0, 0], ["Y", "2b", 0.5, 0, 0.2726], ["Sn", "2a", 0, 0, 0.1509], ["Sn", "2a", 0, 0, 0.3875], ["Sn", "2a", 0, 0, 0.7644], ["Sn", "2b", 0.5, 0, 0.526], ["Sn", "2b", 0.5, 0, 0.6581], ["Sn", "2b", 0.5, 0, 0.8881]], "relaxed_in": "r²SCAN", "starting_structure": "a calculated one from the Materials Project"}, "values": {"sites": {"Sn1": {"isomer_shift_mm_per_s": 2.61, "quadrupole_splitting_mm_per_s": 0.9, "Vzz_1e21_V_per_m2": -10.0, "asymmetry": 0.71, "Vzz_axis": "along c (towards a neighbouring Y)"}, "Sn2": {"isomer_shift_mm_per_s": 2.27, "quadrupole_splitting_mm_per_s": 0.85, "Vzz_1e21_V_per_m2": -10.2, "asymmetry": 0.1, "Vzz_axis": "along c"}, "Sn3": {"isomer_shift_mm_per_s": 2.46, "quadrupole_splitting_mm_per_s": -2.16, "Vzz_1e21_V_per_m2": 26.1, "asymmetry": 0.03, "Vzz_axis": "along c"}, "Sn4": {"isomer_shift_mm_per_s": 2.36, "quadrupole_splitting_mm_per_s": -2.36, "Vzz_1e21_V_per_m2": 28.5, "asymmetry": 0.03, "Vzz_axis": "along c (towards a neighbouring Sn)"}, "Sn5": {"isomer_shift_mm_per_s": 2.42, "quadrupole_splitting_mm_per_s": -0.64, "Vzz_1e21_V_per_m2": 7.65, "asymmetry": 0.28, "Vzz_axis": "along a"}, "Sn6": {"isomer_shift_mm_per_s": 2.28, "quadrupole_splitting_mm_per_s": 0.89, "Vzz_1e21_V_per_m2": -10.8, "asymmetry": 0.12, "Vzz_axis": "along c"}}, "mean_isomer_shift_mm_per_s": 2.4}, "ground_state": {"method": "r²SCAN", "program": "dft", "energy_above_hull_meV_per_atom": 118, "magnetic_order": "none"}, "notes_on_the_results": {"notes": ["By Löwdin's projections, Sn3's valence shell holds 1.50 s and 2.56 p electrons, of which the p orbital along the axis of Vzz holds 0.65 electrons, and the two across it 0.95 each on average; Sn4's valence shell holds 1.52 s and 2.77 p electrons, of which the p orbital along the axis of Vzz holds 0.68 electrons, and the two across it 1.05 each on average; Sn6's valence shell holds 1.48 s and 2.62 p electrons, of which the p orbital along the axis of Vzz holds 0.99 electrons, and the two across it 0.82 each on average. These counts move charge from anions to cations, so they compare only between sites with like neighbours, and to about 0.03 electron. In our tests such counts followed large changes of a gradient, but not always those of about 10%. In a few test crystals an s electron was worth about +3.6 mm/s of shift, and a p electron −0.4.", "The remaining notes are on the crystal's structure and ground state.", "Another structure of this formula, one built by analogy with a form of YGe₃, in space group Cmcm, lies 113 meV per atom below the crystal."]}, "run_times": {"this_property": ["r²SCAN single point with electric field gradients, 2 runs (8 atoms): 15 s (800 k-points) and 30 s (1,980 k-points) on 16 vCPUs (AMD EPYC).", "r²SCAN single point (8 atoms, 480 k-points): 51 s on 4 vCPUs (AMD EPYC).", "Together these used 15 vCPU-minutes."]}}